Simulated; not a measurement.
{"formula": "Nb6InSb", "space_group": "Pm-3", "property": "Mössbauer parameters", "of": {"nucleus": "121Sb"}, "method": {"name": "r²SCAN", "program": "dft", "known_error": "In our tests its isomer shifts missed 16 measured ones by 0.5 mm/s on average, and its quadrupole couplings missed 83 measured ones of various elements, three of them Sb's, by 10% in the median."}, "notes": ["The parameters are for atoms at rest. Velocities are for the γ ray of 37.13 keV.", "The hyperfine field rests on the calculated magnetic order, leaves out its orbital and dipolar parts, and isn't given as a value. At Sb in Pd₂MnSb it was 15% too large (Phys. Rev. C 13, OSTI 7362589).", "The isomer shift is against InSb, from the density at the nucleus by a straight line that is fitted to the measured shifts of 16 sites. In our tests that line put InSb itself at +0.47 mm/s, and not at zero. How well it ranks similar crystals hasn't been tested.", "The values leave out spin–orbit coupling."], "caution": "The crystal's structure or ground state is in some doubt; see the notes after the results.", "structure": {"cell": {"a": 5.297}, "sites": [["Nb", "6f", 0.254, 0, 0.5], ["In", "1a", 0, 0, 0], ["Sb", "1b", 0.5, 0.5, 0.5]], "relaxed_in": "r²SCAN", "starting_structure": "a calculated one, made by putting other elements into a structure from the Materials Project or the Crystallography Open Database and relaxing it with the learned potential PET-OMat"}, "values": {"sites": {"Sb": {"isomer_shift_mm_per_s": 3.18, "quadrupole_coupling_mm_per_s": 0, "contact_hyperfine_field_T": null}}}, "ground_state": {"method": "r²SCAN", "program": "dft", "energy_above_hull_meV_per_atom": 21, "magnetic_order": "ferromagnetic", "kind_of_order_is_decided_in_this_method": false}, "notes_on_the_results": {"notes": ["At Sb the calculation gives a contact hyperfine field of −1.8 T, counted as positive along the crystal's net spin moment.", "By Löwdin's projections, Sb's valence shell holds 1.35 s and 3.46 p electrons. These counts move charge from anions to cations, so they compare only between sites with like neighbours, and to about 0.03 electron. In a few test crystals an s electron was worth about −19 mm/s of shift, and a p electron +1.", "The remaining notes are on the crystal's structure and ground state.", "The magnetic order is undecided, since the lowest states are too close to rank with confidence. DFT often gives a metal weak moments that the real one lacks, so this one's may not be real."]}, "run_times": {"this_property": ["r²SCAN single point with electric field gradients, 2 runs (8 atoms, spin-polarised): 24 s (1,372 k-points) and 37 s (2,662 k-points) on 16 vCPUs (AMD EPYC).", "r²SCAN single point (8 atoms, 686 k-points, spin-polarised): 46 s on 4 vCPUs (AMD EPYC).", "Together these used 19 vCPU-minutes."]}}